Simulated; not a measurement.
{"formula": "TiMo", "space_group": "Cmmm", "property": "orbital make-up of the electronic states", "method": {"name": "r²SCAN, with Löwdin's projections of the states", "program": "our DFT code", "known_error": "In our tests on 61 crystals, our DFT code and VASP agreed within 0.05 eV on a centre and 1 point on a share nine times in ten, but another choice of orbitals often changes a share by 10 to 60% of itself, and typically moves a centre by 0.1 eV, or by 0.3 for an early metal's d and 0.7 for a metal's p."}, "notes": ["Our DFT code projects the states on free atoms' orbitals, made orthogonal by Löwdin's method, and our own script averages over energy, so counts and shares are approximate.", "A shell's centre is the mean energy of the middle 80% of its filled states, over all its element's atoms, and its marks are the means around their 10% and 90% points. Its count includes its share of the bonds, so a formally empty shell has one too.", "Energies are from the Fermi level, and states are counted down to −17 eV. A shell may have gaps between its marks, so its centre is a mean and needn't be a level. Weight in a distant band can pull a mark far out, and the centre too.", "Densities of states are of both spins, and are converged to about 5%, except beside narrow peaks and in dips. Those at the Fermi level are averaged over about 0.1 eV, so beside a steep edge they take in its tail.", "The rest of the states lies in shells that aren't named, such as most elements' outer s, or in no orbital, as between the atoms. Most metals' empty p shells aren't projected on, so their neighbours' counts and shares take in part of that weight."], "values": {"filled_shells": {"Ti 3d": {"electrons_per_atom": 2.9, "centre_eV": -1.54, "lower_mark_eV": -3.3, "upper_mark_eV": -0.3}, "Mo 4d": {"electrons_per_atom": 5.4, "centre_eV": -2.0, "lower_mark_eV": -3.5, "upper_mark_eV": -0.6}}, "states_at_the_fermi_level_per_eV_per_atom": 1.09, "mean_states_per_eV_per_atom_in_ranges_from_the_fermi_level": {"−1.5 to 0 eV": 1.27, "−0.3 to 0 eV": 1.02, "0 to 0.3 eV": 1.25, "0 to 1.5 eV": 0.74}, "shares_at_the_fermi_level_percent": {"Ti 3d": 56, "Mo 4d": 29, "the rest": 15}, "states_at_the_fermi_level_per_eV_per_atom_of_its_element": {"Ti 3d": 1.22, "Mo 4d": 0.64}}, "structure": {"cell": {"a": 3.182, "b": 4.664, "c": 4.261}, "sites": [["Ti", "2a", 0, 0, 0], ["Mo", "2c", 0.5, 0, 0.5]], "relaxed_in": "r²SCAN", "starting_structure": "a calculated one from the Materials Project"}, "ground_state": {"method": "r²SCAN", "program": "our DFT code", "energy_above_hull_meV_per_atom": 55, "magnetic_order": "none"}, "notes_on_the_results": {"notes": ["Within 1.5 eV of the Fermi level the density of states, per eV and atom and averaged over about 0.1 eV, is highest (1.69) at −1.00 eV. It stays above half of that from −2.03 to +0.47 eV, which reaches beyond those 1.5 eV. Within 1.5 eV of the Fermi level it is lowest (0.44) at +0.90 eV.", "The remaining notes are on the crystal's structure and ground state.", "Another structure of this formula, one from Alexandria in space group Imma, lies 48 meV per atom below the crystal."]}, "run_times": {"this_property": ["Our DFT code, r²SCAN single point with density of states (2 atoms, 1,352 k-points, 10,000-point k-mesh for the density of states): 22 s on 4 vCPUs (AMD EPYC)."]}}